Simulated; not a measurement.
{"formula": "Ca3Al2Sn2", "space_group": "Immm", "property": "Mössbauer parameters", "of": {"nucleus": "119Sn"}, "method": {"name": "r²SCAN", "program": "dft", "known_error": "In our tests its isomer shifts missed 27 measured ones by 0.12 mm/s on average, and its splittings were typically a quarter off, and too large for tin(II)."}, "notes": ["The parameters are for atoms at rest. Velocities are for the γ ray of 23.87 keV. The splitting has the sign of eQVzz, for the excited level's tabulated quadrupole moment Q of −132 mb (Stone, IAEA, INDC(NDS)-0833, 2021).", "The isomer shift is against CaSnO₃ or SnO₂, from the density at the nucleus by a straight line that is fitted to the measured shifts of 27 sites. How well it ranks similar crystals hasn't been tested.", "Spin–orbit coupling is left out, which can move the gradients at and beside Sn. In our tests it moved some heavy elements' by next to nothing, and Bi's in Bi₂Se₃ by over half."], "values": {"sites": {"Sn": {"isomer_shift_mm_per_s": 1.82, "quadrupole_splitting_mm_per_s": 0.28, "Vzz_1e21_V_per_m2": -3.38, "asymmetry": 0.0, "Vzz_axis": "along b"}}}, "structure": {"cell": {"a": 4.375, "b": 4.692, "c": 19.216}, "sites": [["Ca", "2a", 0, 0, 0], ["Ca", "4j", 0.5, 0, 0.1832], ["Al", "4i", 0, 0, 0.435], ["Sn", "4j", 0.5, 0, 0.3543]], "relaxed_in": "r²SCAN", "starting_structure": "a calculated one from the Alexandria database"}, "ground_state": {"method": "r²SCAN", "program": "dft", "energy_above_hull_meV_per_atom": 10, "magnetic_order": "none"}, "notes_on_the_results": {"notes": ["By Löwdin's projections, Sn's valence shell holds 1.33 s and 3.34 p electrons, of which the p orbital along the axis of Vzz holds 1.22 electrons, and the two across it 1.06 each on average. These counts move charge from anions to cations, so they compare only between sites with like neighbours, and to about 0.03 electron. In our tests an imbalance of under 0.2 electron followed the gradient poorly. In a few test crystals an s electron was worth about +3.6 mm/s of shift, and a p electron −0.4."]}, "run_times": {"this_property": ["r²SCAN single point with electric field gradients, 2 runs (7 atoms): 8 s (1,125 k-points) and 14 s (2,160 k-points) on 16 vCPUs (AMD EPYC).", "r²SCAN single point (7 atoms, 512 k-points): 20 s on 4 vCPUs (AMD EPYC).", "Together these used 7.2 vCPU-minutes."]}}